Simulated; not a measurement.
{"formula": "Ni3Rh2Pt4", "space_group": "C2/m", "property": "electric field gradients and quadrupole couplings", "method": {"name": "r²SCAN", "program": "our DFT code", "known_error": "These runs use our DFT code's usual PAW data, as the ground state did."}, "notes": ["The gradients are for atoms at rest. Vzz is the tensor's principal value of largest size. A coupling is the size of eQVzz/h, for the isotope's tabulated quadrupole moment Q (Stone, IAEA, INDC(NDS)-0833, 2021). A site's number counts its element's sites in the structure's order.", "Spin–orbit coupling is left out, which can move the gradients at and beside Pt. In our tests it moved some heavy elements' by next to nothing, and Bi's in Bi₂Se₃ by over half.", "The gradients are those of the magnetic state, whose order, uneven filling of the orbitals or slight distortion can give a site a gradient or an asymmetry that the structure's symmetry forbids. Where it makes a site's atoms differ, the largest is given. An NQR line leaves out the hyperfine field of that order, which would split it.", "The remaining notes are on the crystal's structure and ground state.", "The magnetic orders were compared without spin–orbit coupling, which is strong on Rh, and can change which is lowest.", "r²SCAN can give a metal moments that are too large, or that the real one lacks, and can choose the wrong order."], "caution": "Some of these results are doubtful; see the notes after them.", "structure": {"cell": {"a": 11.465, "b": 3.723, "c": 6.066, "beta": 108.69}, "sites": [["Ni", "2a", 0, 0, 0], ["Ni", "4i", 0.1104, 0, 0.6707], ["Rh", "4i", 0.3337, 0, 0.0025], ["Pt", "4i", 0.2257, 0, 0.3301], ["Pt", "4i", 0.4507, 0, 0.6743]], "relaxed_in": "r²SCAN", "starting_structure": "a calculated one from the Alexandria database"}, "values": {"sites": {"Ni1": {"Vzz_1e21_V_per_m2": -4.22, "asymmetry": 0.31, "isotope": "61Ni", "quadrupole_coupling_size_MHz": 16.5, "highest_NQR_line_MHz": 8.39}, "Ni2": {"Vzz_1e21_V_per_m2": -2.41, "asymmetry": 0.99, "isotope": "61Ni", "quadrupole_coupling_size_MHz": 9.44, "highest_NQR_line_MHz": 5.44}, "Rh": {"Vzz_1e21_V_per_m2": 0.92, "asymmetry": 0.41}, "Pt1": {"Vzz_1e21_V_per_m2": 2.05, "asymmetry": 0.65, "Vzz_axis": "at 50° to its shortest bond (to Ni)"}, "Pt2": {"Vzz_1e21_V_per_m2": -4.32, "asymmetry": 0.24, "Vzz_axis": "at 50° to its shortest bond (to Ni)"}}}, "ground_state": {"method": "r²SCAN", "program": "our DFT code", "energy_above_hull_meV_per_atom": 37, "magnetic_order": "ferromagnetic"}, "notes_on_the_results": {"notes": ["By Löwdin's projections in our DFT code, Pt1's d orbitals hold 8.95 electrons, and dxy + dx²−y² − (dxz + dyz)/2 − dz² is −0.02, with z along the axis of Vzz; Pt2's d orbitals hold 8.98 electrons, and dxy + dx²−y² − (dxz + dyz)/2 − dz² is +0.03, with z along the axis of Vzz. These counts move charge from anions to cations, so they compare only between sites with like neighbours, and to about 0.03 electron. A positive imbalance makes Vzz more positive, but uneven p orbitals, which aren't counted, often outweigh it.", "The gradient at Pt1 and Pt2 is what is left of large parts that cancel.", "The gradient at Ni1 and Ni2 is less sure than the known error says. In our repeats of gradients over 0.3 × 10²¹ V/m² that passed our other checks, our DFT code's and VASP's sizes differed by over a quarter at 17 of 48 sites of Ni, against 4% of the sites of most other elements.", "At Ni1, Ni2 and Rh, a coarser mesh of k-points may change the gradient by up to a quarter, or by 0.04 × 10²¹ V/m² where it is small.", "We haven't compared a gradient at Pt1 and Pt2 with measurement, so the known error doesn't cover it.", "Where the asymmetry is near 1, Vzz's sign and axis say little."]}, "run_times": {"this_property": ["Our DFT code, r²SCAN single point with electric field gradients (9 atoms, 3,430 k-points, spin-polarised): 5.7 min on 16 vCPUs (Intel Xeon).", "Our DFT code, r²SCAN single point with electric field gradients on a coarser k-mesh as a check (9 atoms, 1,617 k-points, spin-polarised): 73 s on 16 vCPUs (Intel Xeon).", "Our DFT code, r²SCAN single point (9 atoms, 784 k-points, spin-polarised): 65 s on 16 vCPUs (AMD EPYC).", "Together these used 2.1 vCPU-hours."]}}